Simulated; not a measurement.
{"formula": "AcAlOsO6", "space_group": "P312", "property": "orbital make-up of the electronic states", "method": {"name": "r²SCAN, with Löwdin's projections of the states", "program": "our DFT code", "known_error": "In our tests on 61 crystals, our DFT code and VASP agreed within 0.05 eV on a centre and 1 point on a share nine times in ten, but another choice of orbitals often changes a share by 10 to 60% of itself, and typically moves a centre by 0.1 eV, or by 0.3 for an early metal's d and 0.7 for a metal's p."}, "notes": ["Our DFT code projects the states on free atoms' orbitals, made orthogonal by Löwdin's method, and our own script averages over energy, so counts and shares are approximate.", "A shell's centre is the mean energy of the middle 80% of its filled states, over all its element's atoms, and its marks are the means around their 10% and 90% points. Its count includes its share of the bonds, so a formally empty shell has one too.", "What a shell has below the lowest energy that is counted, as in the 2s bands of N, O and F, is left out, so its count can be short.", "Energies are from the valence-band top, and states are counted down to −12 eV. A shell may have gaps between its marks, so its centre is a mean and needn't be a level. Weight in a distant band can pull a mark far out, and the centre too.", "The shares of the highest filled and the lowest empty state are means over any states that are degenerate with them. Those within 0.3 eV can differ, since a flatter band nearby can outweigh that state.", "The rest of the states lies in shells that aren't named, such as most elements' outer s, or in no orbital, as between the atoms. Most metals' empty p shells aren't projected on, so their neighbours' counts and shares take in part of that weight.", "The d shell of Ac is wide enough to take in part of the neighbours' states, so its weight in the filled states can be too high.", "The f shell of Ac is empty in the free atom, so its count is mixed in from other states, and its weight in the filled states depends much on the projection.", "These states are calculated without spin–orbit coupling, which would split Os 5d.", "The remaining notes are on the crystal's structure and ground state.", "The magnetic orders were compared without spin–orbit coupling, which is strong on Os, and can change which is lowest.", "r²SCAN can choose the wrong magnetic order, or give one to a crystal that really has none."], "caution": "The crystal's structure or ground state is in some doubt; see the notes after the results.", "values": {"filled_shells": {"Al 3p": {"electrons_per_atom": 0.6, "centre_eV": -5.06, "lower_mark_eV": -7.0, "upper_mark_eV": -2.5}, "Ac 6d": {"electrons_per_atom": 0.9, "centre_eV": -4.15, "lower_mark_eV": -6.8, "upper_mark_eV": -1.8}, "Ac 5f": {"electrons_per_atom": 0.4, "centre_eV": -3.56, "lower_mark_eV": -6.4, "upper_mark_eV": -1.7}, "Os 5d": {"electrons_per_atom": 5.0, "centre_eV": -5.22, "lower_mark_eV": -7.1, "upper_mark_eV": -0.2}, "O 2p": {"electrons_per_atom": 4.8, "centre_eV": -3.71, "lower_mark_eV": -6.6, "upper_mark_eV": -1.9}}, "shares_within_0.3_eV_of_the_valence_band_top_percent": {"O 2p": 47, "Os 5d": 46, "Ac 6d": 2, "Al 3p": 1, "Ac 5f": 1, "the rest": 3}, "shares_within_0.3_eV_of_the_conduction_band_bottom_percent": {"Os 5d": 49, "O 2p": 44, "Ac 6d": 2, "Ac 5f": 1, "Al 3p": 1, "the rest": 4}, "shares_of_the_highest_filled_state_percent": {"O 2p": 48, "Os 5d": 45, "Ac 6d": 3, "Al 3p": 1, "Ac 5f": 1, "the rest": 2}, "shares_of_the_lowest_empty_state_percent": {"Os 5d": 51, "O 2p": 40, "Ac 6d": 4, "Al 3p": 1, "Ac 5f": 1, "the rest": 3}}, "structure": {"cell": {"a": 5.09, "c": 5.349}, "sites": [["Al", "1a", 0, 0, 0], ["Ac", "1d", "1/3", "2/3", 0.5], ["Os", "1e", "2/3", "1/3", 0], ["O", "6l", 0.331, 0.0511, 0.7996]], "relaxed_in": "r²SCAN", "starting_structure": "a calculated one from the Alexandria database"}, "ground_state": {"method": "r²SCAN", "program": "our DFT code", "energy_above_hull_meV_per_atom": 20, "magnetic_order": "antiferromagnetic"}, "notes_on_the_results": {"notes": ["The remaining notes are on the crystal's structure and ground state.", "In its magnetic order, a distortion strains the crystal by up to 2.4% and shifts atoms by up to 0.07 Å, which is averaged out in the structure that is given.", "The ground state's band edges weren't searched for again with spin–orbit coupling, so its gap with that may be too wide.", "Without a U, the gap in r²SCAN of a compound with moments on an open d shell can be several times too narrow."]}, "run_times": {"this_property": ["Our DFT code, r²SCAN single point with density of states (36 atoms, 100 k-points, 384-point k-mesh for the density of states, spin-polarised): 9.8 min on 16 vCPUs (Intel Xeon)."]}}